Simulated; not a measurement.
{"formula": "C4H4N4O8", "space_group": "P-1", "property": "electric field gradients and quadrupole couplings", "method": {"name": "r²SCAN+rVV10", "program": "dft", "known_error": "In our tests on 74 crystals, 83 quadrupole couplings of various elements lay typically 10% from the measured ones, and within 25% four times in five, though small ones can be far off."}, "notes": ["The gradients are for atoms at rest. Vzz is the tensor's principal value of largest size. A coupling is the size of eQVzz/h, for the isotope's tabulated quadrupole moment Q (Stone, IAEA, INDC(NDS)-0833, 2021). A site's number counts its element's sites in the structure's order.", "Our tests had no ²H, and no ¹⁴N in a molecule. Where water or a CH₃, NH₃ or NH₄ group turns, a measured coupling is an average, and can be far smaller.", "The remaining notes are on the crystal's structure and ground state.", "In a crystal of molecules, the gap in r²SCAN+rVV10 was typically 35 to 45% narrower than by G₀W₀ in our tests."], "structure": {"cell": {"a": 6.091, "b": 7.451, "c": 8.907, "alpha": 85.31, "beta": 86.61, "gamma": 86.9}, "sites": [["C", "2i", 0.0307, 0.0056, 0.1166], ["C", "2i", 0.0884, 0.8679, 0.9999], ["C", "2i", 0.4308, 0.3694, 0.4877], ["C", "2i", 0.4517, 0.4888, 0.6176], ["H", "2i", 0.0144, 0.7389, 0.0279], ["H", "2i", 0.2637, 0.8471, 0.9722], ["H", "2i", 0.2625, 0.3532, 0.4591], ["H", "2i", 0.5182, 0.2383, 0.5019], ["O", "2i", 0.0647, 0.2156, 0.6959], ["O", "2i", 0.1054, 0.623, 0.595], ["O", "2i", 0.2035, 0.5472, 0.823], ["O", "2i", 0.2426, 0.0834, 0.3123], ["O", "2i", 0.249, 0.9579, 0.6962], ["O", "2i", 0.2967, 0.5007, 0.1959], ["O", "2i", 0.3602, 0.144, 0.0795], ["O", "2i", 0.45, 0.7536, 0.2162], ["N", "2i", 0.1085, 0.0618, 0.7464], ["N", "2i", 0.2295, 0.0848, 0.1771], ["N", "2i", 0.2329, 0.5579, 0.6867], ["N", "2i", 0.4184, 0.5955, 0.2532]], "relaxed_in": "r²SCAN+rVV10", "starting_structure": "a measured one from the Crystallography Open Database"}, "values": {"sites": {"C1": {"Vzz_1e21_V_per_m2": -3.53, "asymmetry": 0.73}, "C2": {"Vzz_1e21_V_per_m2": -2.39, "asymmetry": 0.76}, "C3": {"Vzz_1e21_V_per_m2": -2.42, "asymmetry": 0.75}, "C4": {"Vzz_1e21_V_per_m2": -3.52, "asymmetry": 0.73}, "H1": {"Vzz_1e21_V_per_m2": 2.71, "asymmetry": 0.04, "isotope": "2H", "quadrupole_coupling_size_MHz": 0.187, "highest_NQR_line_MHz": 0.142}, "H2": {"Vzz_1e21_V_per_m2": 2.66, "asymmetry": 0.03, "isotope": "2H", "quadrupole_coupling_size_MHz": 0.184, "highest_NQR_line_MHz": 0.139}, "H3": {"Vzz_1e21_V_per_m2": 2.68, "asymmetry": 0.03, "isotope": "2H", "quadrupole_coupling_size_MHz": 0.185, "highest_NQR_line_MHz": 0.14}, "H4": {"Vzz_1e21_V_per_m2": 2.7, "asymmetry": 0.04, "isotope": "2H", "quadrupole_coupling_size_MHz": 0.187, "highest_NQR_line_MHz": 0.142}, "O1": {"Vzz_1e21_V_per_m2": -22.3, "asymmetry": 0.58, "isotope": "17O", "quadrupole_coupling_size_MHz": 13.8, "highest_NQR_line_MHz": 3.91}, "O2": {"Vzz_1e21_V_per_m2": -21.4, "asymmetry": 0.64, "isotope": "17O", "quadrupole_coupling_size_MHz": 13.2, "highest_NQR_line_MHz": 3.72}, "O3": {"Vzz_1e21_V_per_m2": -22.5, "asymmetry": 0.56, "isotope": "17O", "quadrupole_coupling_size_MHz": 13.9, "highest_NQR_line_MHz": 3.96}, "O4": {"Vzz_1e21_V_per_m2": -22.6, "asymmetry": 0.54, "isotope": "17O", "quadrupole_coupling_size_MHz": 14.0, "highest_NQR_line_MHz": 3.99}, "O5": {"Vzz_1e21_V_per_m2": -22.7, "asymmetry": 0.52, "isotope": "17O", "quadrupole_coupling_size_MHz": 14.1, "highest_NQR_line_MHz": 4.03}, "O6": {"Vzz_1e21_V_per_m2": -22.9, "asymmetry": 0.5, "isotope": "17O", "quadrupole_coupling_size_MHz": 14.2, "highest_NQR_line_MHz": 4.07}, "O7": {"Vzz_1e21_V_per_m2": -21.2, "asymmetry": 0.66, "isotope": "17O", "quadrupole_coupling_size_MHz": 13.1, "highest_NQR_line_MHz": 3.68}, "O8": {"Vzz_1e21_V_per_m2": -22.1, "asymmetry": 0.6, "isotope": "17O", "quadrupole_coupling_size_MHz": 13.7, "highest_NQR_line_MHz": 3.87}, "N1": {"Vzz_1e21_V_per_m2": -1.98, "asymmetry": 0.27, "Vzz_axis": "at 63° to its shortest bond (to O)", "isotope": "14N", "quadrupole_coupling_size_MHz": 0.98, "highest_NQR_line_MHz": 0.802}, "N2": {"Vzz_1e21_V_per_m2": -1.78, "asymmetry": 0.17, "Vzz_axis": "at 63° to its shortest bond (to O)", "isotope": "14N", "quadrupole_coupling_size_MHz": 0.878, "highest_NQR_line_MHz": 0.697}, "N3": {"Vzz_1e21_V_per_m2": -1.89, "asymmetry": 0.13, "Vzz_axis": "at 63° to its shortest bond (to O)", "isotope": "14N", "quadrupole_coupling_size_MHz": 0.933, "highest_NQR_line_MHz": 0.73}, "N4": {"Vzz_1e21_V_per_m2": -1.91, "asymmetry": 0.28, "Vzz_axis": "at 62° to its shortest bond (to O)", "isotope": "14N", "quadrupole_coupling_size_MHz": 0.942, "highest_NQR_line_MHz": 0.772}}}, "ground_state": {"method": "r²SCAN+rVV10", "program": "dft", "energy_above_hull_meV_per_atom": 828, "magnetic_order": "none"}, "notes_on_the_results": {"notes": ["By Löwdin's projections, N1's p orbital along the axis of Vzz holds 1.13 electrons, and the two across it 1.05 each on average; N3's p orbital along the axis of Vzz holds 1.13 electrons, and the two across it 1.05 each on average; N4's p orbital along the axis of Vzz holds 1.13 electrons, and the two across it 1.06 each on average. These counts move charge from anions to cations, so they compare only between sites with like neighbours, and to about 0.03 electron. In our tests an imbalance of under 0.2 electron followed the gradient poorly.", "The remaining notes are on the crystal's structure and ground state.", "Its volume ends 6% smaller than in the measured structure from which it began. The calculation leaves out thermal and zero-point expansion."]}, "run_times": {"this_property": ["r²SCAN+rVV10 single point with electric field gradients (40 atoms, 100 k-points): 19 s on 16 vCPUs (AMD EPYC).", "r²SCAN+rVV10 single point (40 atoms, 100 k-points): 33 s on 16 vCPUs (AMD EPYC).", "Together these used 14 vCPU-minutes."]}}